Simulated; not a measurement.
{"material": "amorphous Sn₆₂Ge₁₆In₁₁Zn₁₁ oxide", "nominal_atomic_percent": {"Ge": 5.64, "In": 3.88, "O": 64.73, "Sn": 21.87, "Zn": 3.88}, "how_its_cells_were_made": "The learned potential PET-MAD-S 1.6 cooled 6 melts of about 101 atoms (starting temperature 3000 to 3400 K) at 66 to 75 K/ps, with its pressure corrected to DFT's, to 45% of their starting temperature, and then to 300 K in a few ps. VASP, in r²SCAN+rVV10 without spin, then relaxed each glass's atoms and volume at 0 K. Springs kept the hot anions from pairing. So fast a quench leaves more disorder than a real glass has, and the composition may really crystallise or unmix.", "cells": 6, "density": {"method": "The volume that VASP's r²SCAN+rVV10 gave after the learned potential's quench.", "known_error": "It was 4% from the measured density (root mean square) in 45 oxide glasses and dense films.", "g_per_cm3": 6.17}, "thermal_conductivity": {"method": "Calculated by the harmonic theory of Allen and Feldman, in r²SCAN+rVV10 without spin, by our plane-wave PAW DFT code. That relaxed each cell's atoms again at its volume, to 0.003 eV/Å, and found its force constants by perturbation theory, at 500 eV and Γ. They were interpolated to 4×4×4 wavevectors, with the long-ranged forces of the Born charges. A mode's diffusivity sums its couplings to the others by the heat flux, and we gave that sum's delta function a Gaussian's standard deviation of 1.1 meV, which is four spacings of the lower half of the modes. The modes have Bose–Einstein statistics, and the structure is frozen at every temperature. Anharmonicity, the long free paths of sound waves, any electrons' heat and a film's interfaces are left out.", "known_error": "It usually reads low, and it failed its check on films. For about 55 bulk oxide glasses at room temperature, it gave a median 0.8 of the measured value, and 0.65 to 1.1 for eight in ten. About a quarter of those were measured as diffusivities, which we multiplied by our own heat capacities. For 19 oxide and nitride films the median was 0.8 too, but that range was 0.5 to 1.6, and it predicted the changes between one laboratory's films no better than assuming none. In–Zn and In–Ga–Zn oxides read 0.45 to 0.75, and no oxide of Hf or Zr could be checked. Other temperatures are nearly unchecked, and the cold values can be much lower still, as Si₃N₄'s was at 100 K.", "numerical_tests": "In tests on three to fourteen oxide cells each, other k-points, a higher cutoff or HSE06 moved the value at 300 K by under 2%. Twice the atoms moved Al₂O₃'s by 2%, and SiO₂'s by −1 ± 8%. VASP's force constants, with our own sum, agreed within 3% in two cells.", "at_300_k_w_per_m_k": 0.76, "its_standard_error_over_the_cells": 0.02, "by_cell_at_300_k_w_per_m_k": {"1": 0.785, "2": 0.792, "3": 0.705, "4": 0.814, "5": 0.771, "6": 0.693}, "thermal_diffusivity_at_300_k_mm2_per_s": 0.311, "by_temperature_w_per_m_k": {"100 K": 0.418, "150 K": 0.554, "200 K": 0.648, "250 K": 0.714, "300 K": 0.76, "400 K": 0.817, "500 K": 0.848, "600 K": 0.867}}, "minimum_thermal_conductivity": {"method": "Cahill and Pohl's formula, for comparison, with the speeds of sound from Voigt's averages of VASP's r²SCAN+rVV10 elastic constants. For those a learned potential proposed how the ions follow a strain.", "known_error": "For about 75 oxides and nitrides, the value at 300 K was a median 1.0 times the measured one, and 0.7 to 1.6 for eight in ten. Such cells' Young's moduli average about a fifth under the measured ones, so the speeds are probably a tenth low.", "longitudinal_and_transverse_speeds_km_per_s": [5.09, 2.66], "at_300_k_w_per_m_k": 0.95, "at_high_temperature_w_per_m_k": 1.1}, "thermodynamics": {"method": "Our harmonic sums over the same r²SCAN+rVV10 modes of our DFT code, at constant volume.", "known_error": "They weren't checked against measurements. They leave out anharmonicity, expansion, the glass transition and the configurational entropy.", "heat_capacity_j_per_g_k": {"100 K": 0.167, "150 K": 0.248, "200 K": 0.311, "250 K": 0.359, "300 K": 0.395, "400 K": 0.441, "500 K": 0.467, "600 K": 0.483}, "vibrational_entropy_at_300_k_j_per_k_and_mole_of_atoms": 19.9, "zero_point_energy_mev_per_atom": 69.0}, "vibrations": {"method": "Our sums over the same harmonic r²SCAN+rVV10 modes and Allen–Feldman diffusivities of our DFT code, with the cells pooled. A participation ratio is 1 where all atoms share a mode's energy equally.", "known_error": "They weren't checked against measurements. In four cells of various glasses, VASP's wavenumbers agreed within about 5 cm⁻¹ (root mean square). So small a cell describes the lowest band poorly, and overstates a localised mode's participation ratio.", "columns": ["per cent of the modes", "their mean diffusivity in mm²/s", "per cent of the conductivity at 300 K", "their mean participation ratio at Γ", "per cent of the infrared intensity at Γ, by the Born charges of every cell"], "by_wavenumber_per_cm": {"0 to 100": [8.9, 0.577, 21.8, 0.25, 1.1], "100 to 200": [19.9, 0.399, 32.5, 0.34, 5.8], "200 to 300": [17.4, 0.283, 18.8, 0.39, 12.5], "300 to 400": [11.6, 0.194, 7.7, 0.29, 16.4], "400 to 500": [12.2, 0.224, 8.0, 0.26, 22.5], "500 to 600": [10.5, 0.227, 5.9, 0.23, 17.5], "600 to 700": [9.5, 0.189, 3.6, 0.18, 12.9], "700 to 800": [6.6, 0.122, 1.3, 0.11, 6.7], "800 to 900": [3.0, 0.054, 0.2, 0.05, 3.8], "900 to 1000": [0.2, 0.03, 0.0, 0.02, 0.5], "1000 to 1100": [0.1, 0.012, 0.0, 0.01, 0.1]}}, "dielectric_response": {"method": "Perturbation theory in r²SCAN+rVV10 by our DFT code, on a shifted 2×2×2 mesh, with the ions' part from the harmonic modes at Γ. One soft mode can dominate that part in a cell, so these are medians over every cell.", "known_error": "These weren't themselves checked against measurements. In 356 oxide cells both constants were a median 2% above those of a method in VASP, whose static constant erred by about 25% against measured oxides. That one was 1.6 to 1.8 times too high for five of nine films with much La or Zr, and only 0.4 to 0.6 of the four highest measured constants, those of Nb₂O₅, SrTa₂O₆, LaLuO₃ and a bismuth borate.", "electronic_dielectric_constant": 4.15, "static_dielectric_constant": 13.7, "mean_born_charges_e": {"Ge": 3.61, "In": 3.41, "O": -2.03, "Sn": 4.08, "Zn": 2.26}}, "run_times": ["r²SCAN+rVV10 relaxation, perturbation theory with a field and Allen–Feldman sums in our DFT code, 6 runs (99 to 102 atoms): 627 to 748 s each on 16 vCPUs (AMD EPYC)."]}